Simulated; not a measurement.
{"formula": "Ba2RhN2", "space_group": "I4/mmm", "property": "optical response and colour of a metal", "method": {"name": "r²SCAN", "program": "dft", "known_error": "In our tests on 21 metals, its reflectance near 633 nm missed the measured one by 4 percentage points in the median, but by 19 to 28 in copper, TiN and AuAl₂, and in an earlier test by 38 in VN."}, "notes": ["The spectrum is that of independent particles, without local fields or spin–orbit coupling. The free electrons' damping isn't calculated, but taken as 0.1 eV. The transitions between bands are smeared by 0.1 eV, and their lifetimes, which would smooth peaks and dips, are left out.", "These are the figures of the magnetic order that is given, and can change much with that order. The plasma energy and colour can be far off if the moments are false. Its magnetic order, with its orbitals, has less symmetry than the structure, and so adds to any difference between polarisations. Domains, or warmth, would average that part out.", "The lowest plasmon is taken as the first energy at which ε₁ rises through zero with an ε₂ under 2, or under 5 if that zero is sharp. The strongest peak of energy loss can lie far higher.", "The remaining notes are on the crystal's structure and ground state.", "r²SCAN can give a metal moments that are too large, or that the real one lacks, and can choose the wrong order."], "caution": "The crystal's structure or ground state is in some doubt; see the notes after the results.", "structure": {"cell": {"a": 4.138, "c": 13.09}, "sites": [["Ba", "4e", 0, 0, 0.3574], ["Rh", "2a", 0, 0, 0], ["N", "4e", 0, 0, 0.1409]], "relaxed_in": "r²SCAN", "starting_structure": "a guess, made by putting other elements into a structure that a learned potential had relaxed, and scaling its cell"}, "values": {"unscreened_plasma_energy_of_free_electrons_eV": 1.34, "polarisation_of_plasmon_and_onset": "along c", "lowest_plasmon_eV": 0.6, "interband_onset_eV": null, "width_of_clear_window_above_plasmon_eV": 0.49, "reflectance_percent": {"450 nm": 33, "550 nm": 33, "633 nm": 29, "650 nm": 29}, "permittivity_at_633_nm": {"ε1": 11, "ε2": 4.7}, "interband_ε2": {"0.5 eV": 3.5, "0.75 eV": 3.8, "1 eV": 2.7, "1.25 eV": 2.9, "1.5 eV": 3.0, "2 eV": 5.1, "3 eV": 8.2, "5 eV": 3.4}, "colour_CIELAB": {"L*": 63, "a*": -2, "b*": -2, "C*": 3}, "sunlight_absorbed_by_an_opaque_piece_percent": 71, "daylight_through_a_10_nm_film_percent": 50, "width_of_hyperbolic_range_eV": null, "absorption_of_a_small_sphere_in_water_um2_per_um3": {"400 to 700 nm": 10, "700 to 1350 nm": 4.0}, "mean_interband_ε2_from_800_to_2500_nm": 3.2}, "ground_state": {"method": "r²SCAN", "program": "dft", "energy_above_hull_meV_per_atom": 101, "magnetic_order": "ferromagnetic"}, "notes_on_the_results": {"notes": ["A reflectance is a flat surface's at normal incidence, and the colour is that of its mirror reflection in daylight. They and ε are means over polarisations. The film is free-standing, and the sunlight is AM1.5G. The sphere is far smaller than the wavelength, and a value for a range is a mean over photon energy.", "The crystal is so anisotropic that the film is calculated from the whole tensor of ε, and not from its mean. The film's value is the daylight that passes through flat grains which are much wider than the wavelength, averaged over all their orientations, for unpolarised light that falls face on. A single crystal 10 nm thick would pass 42 to 62%, depending on its orientation. A film whose grains are far smaller than its thickness would pass 47%, by Bruggeman's effective medium. We haven't tested either model of the grains against a measured film, and grains of a size between them can give a value outside both.", "The free electrons' plasma energy is 1.34 eV (1.3 across c and 1.4 along c). The plasmon is given for light polarised along c, where the crystal conducts best. With the transitions between bands, the lowest plasmon lies at 0.60 eV, where that polarisation's ε₁ rises through zero and ε₂, with the free electrons' part, is 1.3. By axis, the lowest plasmons are: none under 8 eV (a zero at 0.50 eV is too damped) across c and 0.60 eV along c.", "Up to 8 eV, the mean ε₂ of the transitions between bands has local peaks of 11 at 2.4 eV, 4.5 at 4.3 eV and 4.2 at 5.8 eV. For light polarised along c, the ε₂ of the transitions between bands is already over 1 at 0.3 eV, the lowest energy that is looked at, so no onset is given. But it falls under 1 higher up. Counting only energies below 5 eV, it stays there longest from 0.52 eV, and that stretch ends at 1.09 eV. It stays under 1 from the plasmon up to 1.09 eV, which is a clear window of 0.49 eV.", "At 633 nm, by axis, ε is 6.2 + 3.5i across c and 21 + 7.1i along c. Depending on the polarisation, it reflects 22% across c and 43% along c, a contrast of 21 points.", "Between 0.5 and 5 eV, a small sphere of it in water absorbs with its most prominent peak at 3.76 eV, where its cross-section for each volume is 64 μm² per μm³ and ε is −3.2 + 3.6i for the polarisation that absorbs most. The sphere's plasmon needs ε₁ near −3.5 and a small ε₂.", "From 4.24 eV to 5.01 eV, ε₁ is negative for one polarisation and positive for another, and that is the widest of several such stretches. But to count as hyperbolic it has to be larger in size than ε₂ in both, and no such range is 0.05 eV wide. Within that stretch it comes nearest at 4.80 eV, where ε is 2.9 + 3.9i across c and −1.7 + 4.4i along c.", "The order of its spins splits polarisations that the structure makes alike, so its contrast between polarisations and any hyperbolic range may owe something to that order, and aren't given as values.", "The remaining notes are on the crystal's structure and ground state.", "A distortion to a lower symmetry strains the crystal by up to 0.4%, which is averaged out in the structure that is given.", "The ground state leaves out spin–orbit coupling, which is strong on Rh, and can change or remove the moments, and with them the order and any gap."]}, "run_times": {"this_property": ["r²SCAN single point with independent-particle optics (5 atoms, 768 k-points, 48 empty bands, spin-polarised): 91 min on 4 vCPUs (AMD EPYC)."]}}